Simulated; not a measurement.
{"formula": "Sr2RhSbO6", "space_group": "P2_1/c", "property": "point defect", "of": {"defect": "interstitial H"}, "method": {"name": "HSE06 supercell at one k-point, with the atoms held where r²SCAN left them after a search in PBEsol, and corrected for its size", "program": "VASP 6.6.1, with our DFT code for the band gap and the permittivities, and pydefect 0.10.1 for the correction", "known_error": "Hydrogen's levels were 0.09 eV from measured ones on average in eight semiconductors."}, "notes": ["Charges from +1 to −1 were calculated, in a supercell of 80 atoms whose images lie 11.2 Å apart. There, at one mean-value k-point, away from Γ, VASP relaxed eleven defect structures with PBEsol, and then, with r²SCAN, the best at each charge that the defect held. A relaxation stops, often at its first step in the second functional, once it is predicted to gain under 4 meV more in the first or 8 meV in the second, and that gain is counted. One that runs out of steps may have up to 50 meV left. The size correction (after Kumagai and Oba) uses a static permittivity of 14.4 to 15.7 by axis.", "This method can miss carriers that trap themselves on low-spin Co in its oxides, so it may miss one on Rh here, and a shallow level may in truth be deep.", "Only its likeliest places were calculated, so a lower one may have been missed. Only the nearest neighbours are listed, so longer bonds may be left out.", "A shallow level's depth isn't the hybrid's own, since the model takes its mass and permittivity from the study in r²SCAN."], "caution": "Some of these results are doubtful; see the notes after them.", "structure": {"cell": {"a": 5.649, "b": 5.61, "c": 9.743, "beta": 125.35}, "sites": [["Sr", "4e", 0.2438, 0.0292, 0.7491], ["Rh", "2a", 0, 0, 0], ["Sb", "2d", 0.5, 0, 0.5], ["O", "4e", 0.1867, 0.2125, 0.464], ["O", "4e", 0.253, 0.7211, 0.464], ["O", "4e", 0.3238, 0.0086, 0.255]], "relaxed_in": "r²SCAN", "starting_structure": "a calculated one from the Alexandria database"}, "values": {"host_band_gap_eV": 2.03, "stable_charges": [1, 0], "transition_levels": [{"charges": "+1/0", "above_valence_band_eV": 1.93, "below_conduction_band_eV": 0.1, "kind": "shallow donor"}]}, "ground_state": {"method": "r²SCAN", "program": "our DFT code", "energy_above_hull_meV_per_atom": 19, "magnetic_order": "none"}, "notes_on_the_results": {"notes": ["VASP then ran HSE06 on two of the defect's structures and on the perfect cell, with the atoms held. Those are the states that were stable in r²SCAN or might become so, and the hybrid hasn't tested any other charge. The valence-band top is the perfect cell's highest level, moved by r²SCAN's step from its k-point to the true top, and the gap of 2.0 eV is HSE06's by our DFT code. These values leave out spin–orbit coupling, which narrows the ground state's gap by 0.04 eV.", "As the Fermi level rises through the gap, the defect's charge goes from +1 to 0. (+1/0) is shallow: no deeper state of its electron was found, and a hydrogen-like model with a calculated band mass of 1.7 free-electron masses binds it by roughly 0.099 eV. No negative state was found to be stable in the gap.", "Counting from the valence-band top, the study from r²SCAN's energies, in the same gap, has (+1/0) shallow, about 0.099 eV from the conduction-band bottom by a hydrogen-like model.", "At a charge of +1, it has 1 O at 0.99 Å.", "In HSE06 some of the charge is in a band at a charge of 0, so that state is left out.", "These further numbers aren't settled. A state at a charge of 0 isn't counted, since some of the charge is in a band. If it is counted, then by HSE06's own states, at +1 and 0, (+1/0) lies 0.00 eV inside the conduction band. The energy of so spread an electron depends on the cell. At its one k-point, the perfect crystal's lowest empty level lies 0.27 eV above the conduction-band bottom, and the electron gains up to 0.13 eV by exchange with itself.", "The remaining notes are on the crystal's structure and ground state.", "In our tests on compounds of Rh, Ir, Pd, Pt or Au with oxygen or a halogen, so narrow a gap in r²SCAN was typically 45 to 65% narrower than HSE06's, which may itself be too wide."]}, "run_times": {"this_property": ["Our DFT code, r²SCAN single point (20 atoms, 36 k-points): 11 s on 4 vCPUs (Intel Xeon).", "Our DFT code, HSE06 single point with band energies (20 atoms, 75 k-points, bands at 1 k-point): 3.1 min on 16 vCPUs (Intel Xeon).", "Our DFT code, r²SCAN single point with band energies (20 atoms, 80 k-points, bands at 4 k-points): 16 s on 4 vCPUs (Intel Xeon).", "Our DFT code, r²SCAN DFPT Γ-point phonons, permittivity and Born charges with their ground state (20 atoms, 96 k-points, further k-points of its own for the field's response): 2.6 min on 16 vCPUs (Intel Xeon).", "pydefect, finite-size charge corrections, 12 runs: 2 to 3 s each on 4 vCPUs, summing to 35 s.", "Its runs, timed or not, include those on the perfect crystal, and the semilocal search for the defect's structures."]}}